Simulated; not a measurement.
{"material": "amorphous Al₀.₉Lu₀.₁O₁.₅ on GaN", "family": "amorphous insulators on GaN and silicon carbide", "design": {"channel": "GaN", "host": "Al", "guest": "Lu", "share": 0.1, "nitrogen": 0}, "what": "one cell of amorphous Al₀.₉Lu₀.₁O₁.₅", "formula": "Al43Lu5O72", "method": "Quenched from the melt with the learned potential PET-MAD, which also gave the vibrations, and relaxed with its cell in r²SCAN (our DFT code). The gap with vibrations is from one snapshot, so its difference from the gap at rest is noisy. A gap is at Γ. It passes over one filled level for every 20 anions, and up to as many empty ones that are spread over fewer than ten atoms. Our DFT code is version 0.2.0, and VASP is version 6.6.1, in our patched build r10. PET-MAD gives forces in two ways, as the gradient of its energy and by a quicker direct prediction, which needn't agree with it. This cell was quenched with the gradient, and the glasses in the method's own check against measurements with the direct forces. The optical permittivity is from r²SCAN in VASP.", "check_against_measurements": {"summary": "Barriers for holes were compared with 18 photoemission values from three groups, mostly of simple oxides on GaN. A change of insulator within one group's values was 0.63 eV off, against 1.03 eV for predicting no change, but among the metal oxides alone it was hardly better than predicting no change. Barriers for electrons failed the same check (1.6 eV off, no better than no change), and oxynitrides, the interface's own dipole and the other properties are unchecked.", "properties": {"barrier for holes": {"bar": "missed, with an error in a change of 0.63 eV, where 0.5 was allowed and predicting no change gives 1.03", "least_change_taken_as_resolved": "0.65 eV"}}, "failed": {"barrier for electrons": "an error in a change of 1.63 eV, against a bar of 0.50 and 1.60 for predicting no change"}}, "known_limit": "Against 12 measured cases on GaN and SiC, ten of this method's conduction edges were within about 0.8 eV, as often high as low. MgO's was about 3 eV too low, and that of an oxide of Al and Ti 1.5 eV too high. So a change in the barrier for electrons between insulators was no better than predicting none.", "caveats": ["By our own rule, a cell is partly crystallised if its cations' strongest Bragg peak is over half a perfect crystal's. Glassy ones have 0.15 to 0.4 of it, and some lie between.", "The hybrid's gaps of these glasses can miss those of real films by about 2 eV either way. Silica's is 9.9 eV against a measured 8.9 (Afanas'ev and Stesmans, 2000), and MgO's barriers on GaN are 2.3 eV for holes and 0.1 for electrons, against a measured 1.2 and 2.8 (Supardan and colleagues, 2019)."], "quench_ps": 13.8, "partly_crystallised": false, "density_g_cm3": 3.866, "optical_permittivity_zz": 2.854, "gap_ev": {"r2scan": 4.275, "hse06": 5.337, "dielectric_dependent_pbe0": 7.084, "dielectric_dependent_pbe0_with_vibrations": 6.866}, "cations": {"Al": {"anions_around": 4.465, "median_bond_angstrom": 1.805}, "Lu": {"anions_around": 6.8, "median_bond_angstrom": 2.27}}, "largest_force_left_ev_angstrom": 0.063, "structure_from_learned_potential": {"lattice_angstrom": [[11.099, 0.0, 0.0], [0.0, 11.099, 0.0], [0.0, 0.0, 11.099]], "sites_fractional": [["O", 0.1933, 0.4486, 0.9327], ["O", 0.003, 0.5828, 0.6498], ["O", 0.4701, 0.4834, 0.0135], ["O", 0.6168, 0.5034, 0.8523], ["Al", 0.2101, 0.2758, 0.9145], ["O", 0.5513, 0.6034, 0.6535], ["Al", 0.0791, 0.484, 0.5566], ["O", 0.5999, 0.7449, 0.8385], ["Al", 0.3962, 0.2484, 0.6711], ["O", 0.4011, 0.2359, 0.5009], ["O", 0.945, 0.2884, 0.039], ["O", 0.6532, 0.9056, 0.4029], ["Al", 0.7287, 0.6978, 0.9194], ["O", 0.7595, 0.4815, 0.6392], ["Al", 0.5153, 0.6578, 0.3703], ["O", 0.3256, 0.3207, 0.8026], ["Al", 0.8736, 0.0818, 0.6157], ["Al", 0.0802, 0.0294, 0.8123], ["Al", 0.5308, 0.1516, 0.9112], ["Al", 0.3041, 0.1255, 0.4361], ["Al", 0.2971, 0.0137, 0.9751], ["O", 0.7663, 0.744, 0.6169], ["Al", 0.6131, 0.4661, 0.6992], ["Al", 0.9344, 0.3012, 0.8762], ["O", 0.2159, 0.6688, 0.0552], ["Al", 0.2092, 0.5149, 0.0751], ["Al", 0.6217, 0.0398, 0.6992], ["O", 0.0489, 0.8021, 0.5397], ["Al", 0.6105, 0.7559, 0.6388], ["O", 0.1524, 0.7038, 0.2835], ["O", 0.4612, 0.8041, 0.2901], ["Al", 0.6317, 0.2888, 0.2646], ["O", 0.544, 0.904, 0.6675], ["O", 0.8694, 0.9648, 0.5071], ["O", 0.1337, 0.1269, 0.4201], ["O", 0.3028, 0.4951, 0.201], ["Al", 0.5648, 0.2474, 0.4952], ["Al", 0.539, 0.8767, 0.9226], ["O", 0.0932, 0.9079, 0.2672], ["O", 0.7785, 0.001, 0.7186], ["O", 0.4063, 0.1238, 0.0217], ["O", 0.2164, 0.9, 0.0467], ["Al", 0.7044, 0.5765, 0.2109], ["Al", 0.1199, 0.2194, 0.6682], ["O", 0.9596, 0.957, 0.8794], ["O", 0.6219, 0.019, 0.8767], ["O", 0.46, 0.309, 0.2073], ["O", 0.8006, 0.0638, 0.0296], ["O", 0.2191, 0.2729, 0.0821], ["O", 0.5766, 0.1632, 0.3508], ["O", 0.582, 0.9064, 0.0773], ["Al", 0.0685, 0.2975, 0.1481], ["Al", 0.2433, 0.5769, 0.3247], ["O", 0.1912, 0.1088, 0.9031], ["O", 0.1211, 0.5171, 0.4043], ["O", 0.9058, 0.4687, 0.4489], ["O", 0.0713, 0.4687, 0.1423], ["O", 0.6552, 0.3612, 0.4194], ["O", 0.3752, 0.5845, 0.4097], ["Lu", 0.7478, 0.081, 0.3861], ["Al", 0.7625, 0.8273, 0.3158], ["Al", 0.8795, 0.8126, 0.5374], ["Lu", 0.3524, 0.9646, 0.6728], ["O", 0.696, 0.746, 0.1974], ["Al", 0.5317, 0.7673, 0.1524], ["O", 0.8484, 0.1884, 0.8212], ["Al", 0.8744, 0.1627, 0.1256], ["O", 0.0836, 0.2856, 0.8114], ["O", 0.6489, 0.1317, 0.5712], ["O", 0.288, 0.1127, 0.2639], ["O", 0.2608, 0.1498, 0.6454], ["O", 0.0224, 0.3213, 0.3004], ["O", 0.6451, 0.4209, 0.1662], ["O", 0.7224, 0.5812, 0.0319], ["Lu", 0.3728, 0.6166, 0.5982], ["O", 0.0297, 0.134, 0.1749], ["Al", 0.13, 0.0599, 0.2713], ["Al", 0.1353, 0.7887, 0.1381], ["Al", 0.7519, 0.4811, 0.4726], ["Al", 0.742, 0.9281, 0.0933], ["O", 0.7898, 0.8345, 0.9727], ["O", 0.8642, 0.5395, 0.218], ["O", 0.4619, 0.7327, 0.0059], ["Al", 0.4601, 0.4656, 0.17], ["Al", 0.2669, 0.4709, 0.7947], ["O", 0.612, 0.273, 0.9566], ["Al", 0.8775, 0.5509, 0.7341], ["O", 0.4782, 0.1312, 0.7526], ["Al", 0.015, 0.2418, 0.4369], ["O", 0.3767, 0.9857, 0.4746], ["O", 0.2832, 0.7682, 0.6544], ["O", 0.1757, 0.9269, 0.7469], ["Al", 0.6238, 0.4231, 0.9965], ["Al", 0.4961, 0.8922, 0.4197], ["O", 0.5067, 0.7532, 0.5044], ["Al", 0.354, 0.2076, 0.1535], ["O", 0.8646, 0.6701, 0.8468], ["O", 0.8964, 0.4508, 0.8605], ["Lu", 0.2666, 0.7612, 0.8989], ["O", 0.9956, 0.7431, 0.0608], ["O", 0.8936, 0.7627, 0.3809], ["Lu", 0.9259, 0.5549, 0.0353], ["O", 0.6721, 0.5952, 0.3831], ["Al", 0.9536, 0.7986, 0.9139], ["O", 0.2261, 0.4934, 0.6439], ["O", 0.8803, 0.1886, 0.4935], ["O", 0.0852, 0.7407, 0.8273], ["Al", 0.4952, 0.6047, 0.9067], ["O", 0.5254, 0.6058, 0.2134], ["Al", 0.0524, 0.7959, 0.3742], ["Al", 0.8112, 0.0425, 0.8709], ["O", 0.0783, 0.3227, 0.559], ["O", 0.8066, 0.9564, 0.2346], ["O", 0.0216, 0.0962, 0.6791], ["Al", 0.1264, 0.7864, 0.6787], ["O", 0.7737, 0.2141, 0.2331], ["O", 0.3615, 0.5977, 0.8184], ["O", 0.5266, 0.3477, 0.6422], ["O", 0.3888, 0.9235, 0.8764], ["Al", 0.9819, 0.4786, 0.3109]]}, "structure_after_r2scan": {"lattice_angstrom": [[10.839, 0.008, -0.112], [0.008, 11.405, -0.119], [-0.112, -0.119, 11.074]], "sites_fractional": [["O", 0.1911, 0.4444, 0.9336], ["O", 0.0088, 0.5688, 0.6614], ["O", 0.4633, 0.4706, 0.0192], ["O", 0.6083, 0.5038, 0.8558], ["Al", 0.2116, 0.2731, 0.915], ["O", 0.5508, 0.6047, 0.6543], ["Al", 0.0723, 0.4777, 0.5528], ["O", 0.6079, 0.7617, 0.8246], ["Al", 0.3963, 0.2486, 0.6733], ["O", 0.405, 0.2271, 0.5057], ["O", 0.9455, 0.2846, 0.0404], ["O", 0.6477, 0.9097, 0.3955], ["Al", 0.7218, 0.697, 0.9194], ["O", 0.7598, 0.4836, 0.6441], ["Al", 0.5144, 0.6579, 0.372], ["O", 0.3278, 0.3204, 0.8062], ["Al", 0.8613, 0.0862, 0.6062], ["Al", 0.0741, 0.0333, 0.8069], ["Al", 0.5361, 0.1545, 0.9113], ["Al", 0.3144, 0.1218, 0.4253], ["Al", 0.2984, 0.0118, 0.9765], ["O", 0.7673, 0.7493, 0.6142], ["Al", 0.6099, 0.4699, 0.7005], ["Al", 0.93, 0.3029, 0.8801], ["O", 0.2195, 0.6655, 0.0532], ["Al", 0.2093, 0.5153, 0.0738], ["Al", 0.6239, 0.0426, 0.6956], ["O", 0.05, 0.7966, 0.5372], ["Al", 0.6102, 0.7604, 0.6469], ["O", 0.1546, 0.7042, 0.283], ["O", 0.4558, 0.7979, 0.2881], ["Al", 0.6321, 0.2918, 0.2689], ["O", 0.5428, 0.9119, 0.6613], ["O", 0.8672, 0.9652, 0.5027], ["O", 0.1423, 0.1275, 0.4135], ["O", 0.3012, 0.4934, 0.2034], ["Al", 0.5723, 0.2495, 0.5009], ["Al", 0.546, 0.8833, 0.9129], ["O", 0.0989, 0.9067, 0.2674], ["O", 0.7814, 0.0027, 0.7173], ["O", 0.4112, 0.1235, 0.0199], ["O", 0.2252, 0.8959, 0.0481], ["Al", 0.7019, 0.5775, 0.2159], ["Al", 0.1145, 0.2211, 0.6678], ["O", 0.9586, 0.9585, 0.8799], ["O", 0.6254, 0.0224, 0.8778], ["O", 0.4611, 0.3093, 0.2119], ["O", 0.8025, 0.0618, 0.0293], ["O", 0.2221, 0.2717, 0.0819], ["O", 0.5769, 0.1691, 0.3543], ["O", 0.5796, 0.9007, 0.0733], ["Al", 0.0714, 0.2993, 0.1488], ["Al", 0.2417, 0.5774, 0.3249], ["O", 0.1898, 0.1061, 0.9045], ["O", 0.1207, 0.5197, 0.4046], ["O", 0.9087, 0.4686, 0.453], ["O", 0.0701, 0.4678, 0.1413], ["O", 0.6566, 0.3632, 0.4239], ["O", 0.3752, 0.5854, 0.4129], ["Lu", 0.7466, 0.0787, 0.3753], ["Al", 0.7598, 0.8315, 0.3115], ["Al", 0.8775, 0.8177, 0.5343], ["Lu", 0.3488, 0.973, 0.6716], ["O", 0.692, 0.741, 0.2013], ["Al", 0.5303, 0.7633, 0.15], ["O", 0.8382, 0.1926, 0.8291], ["Al", 0.8746, 0.1657, 0.1221], ["O", 0.0804, 0.2852, 0.8129], ["O", 0.6663, 0.136, 0.5743], ["O", 0.2956, 0.1078, 0.2556], ["O", 0.2587, 0.1532, 0.6549], ["O", 0.0253, 0.3242, 0.2999], ["O", 0.6459, 0.4228, 0.1713], ["O", 0.7174, 0.5822, 0.0336], ["Lu", 0.367, 0.6171, 0.6027], ["O", 0.0307, 0.1355, 0.1769], ["Al", 0.1333, 0.0559, 0.2661], ["Al", 0.1426, 0.7878, 0.1381], ["Al", 0.7517, 0.4838, 0.4774], ["Al", 0.7425, 0.9313, 0.0873], ["O", 0.7897, 0.8302, 0.9757], ["O", 0.8649, 0.5432, 0.2215], ["O", 0.4699, 0.72, 0.9998], ["Al", 0.4608, 0.4618, 0.1768], ["Al", 0.2586, 0.4634, 0.7923], ["O", 0.6142, 0.2758, 0.9604], ["Al", 0.8809, 0.5464, 0.7434], ["O", 0.4843, 0.134, 0.7512], ["Al", 0.0206, 0.2377, 0.4294], ["O", 0.3732, 0.983, 0.4707], ["O", 0.2873, 0.7693, 0.6717], ["O", 0.1655, 0.9389, 0.727], ["Al", 0.6258, 0.4223, 0.0006], ["Al", 0.4914, 0.8855, 0.4202], ["O", 0.5065, 0.7542, 0.506], ["Al", 0.3589, 0.2061, 0.1515], ["O", 0.8633, 0.6667, 0.8517], ["O", 0.8933, 0.4503, 0.87], ["Lu", 0.2725, 0.7583, 0.8977], ["O", 0.9992, 0.7475, 0.0608], ["O", 0.8919, 0.7676, 0.3767], ["Lu", 0.9257, 0.5644, 0.0392], ["O", 0.6707, 0.5914, 0.3871], ["Al", 0.9514, 0.8029, 0.9151], ["O", 0.2294, 0.4839, 0.6385], ["O", 0.8838, 0.1831, 0.4792], ["O", 0.0842, 0.7551, 0.8259], ["Al", 0.4803, 0.5847, 0.918], ["O", 0.5223, 0.6035, 0.2139], ["Al", 0.0536, 0.7968, 0.3711], ["Al", 0.8119, 0.0476, 0.8692], ["O", 0.0779, 0.3196, 0.5556], ["O", 0.8062, 0.9534, 0.2306], ["O", 0.0098, 0.106, 0.6795], ["Al", 0.1269, 0.7954, 0.6789], ["O", 0.7699, 0.2125, 0.2282], ["O", 0.3526, 0.5891, 0.82], ["O", 0.5299, 0.3465, 0.645], ["O", 0.3889, 0.9231, 0.8752], ["Al", 0.982, 0.4772, 0.312]]}, "run_times": ["r²SCAN and HSE06 on the channel's crystal in our DFT code (4 atoms): 11 s on 16 vCPUs (Intel Xeon).", "melt and quench of the insulator on the channel with PET-MAD, 10 runs (302 atoms): 907 to 1,875 s each on 16 vCPUs (AMD EPYC, Intel Xeon).", "r²SCAN relaxation of the stack in our DFT code, 10 runs (392 atoms): 325 to 729 s each on 16 vCPUs (AMD EPYC, Intel Xeon).", "melt, quench and vibrations of the glass with PET-MAD, on its energy's gradient, 6 runs (120 atoms): 2,595 to 2,861 s each on 4 vCPUs (Intel Xeon).", "r²SCAN relaxation of the glass in our DFT code, 6 runs (120 atoms): 81 to 451 s each on 16 vCPUs (AMD EPYC, Intel Xeon).", "levels of the glass in our DFT code, once with HSE06 and twice with dielectric-dependent PBE0, 6 runs (120 atoms): 191 to 364 s each on 16 vCPUs (AMD EPYC, Intel Xeon)."]}